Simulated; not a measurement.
{"formula": "CaV(CO3)2", "space_group": "R-3", "property": "refractive index and optical absorption", "method": {"name": "r²SCAN+U by independent particles, moved to HSE06's gap, without excitons, local fields, phonons or spin–orbit coupling", "program": "dft", "known_error": "We have no test on magnets, and in our tests on 54 other crystals with direct gaps over 1.2 eV, it missed the refractive index measured below the gap by 3% on average."}, "notes": ["In a magnet one shift for all transitions is crude, and those within an ion's own shell, which colour many such crystals, are missing.", "The onsets share the error of HSE06's gap. In our tests on seven magnetic oxides of Ti or V, HSE06's gap was 0.9 to 2.2 eV wider than the measured one.", "Coordinates of k are in the reciprocal axes of the conventional cell.", "The remaining notes are on the crystal's structure and ground state.", "In our tests on oxides, the gap in r²SCAN with a U missed measured ones by 0.5 eV on average, and was about as often too wide as too narrow.", "r²SCAN+U can choose the wrong magnetic order, or give one to a crystal that really has none."], "caution": "The crystal's structure or ground state is in some doubt; see the notes after the results.", "values": {"refractive_index_at_long_wavelengths": 1.72, "electronic_permittivity": 2.97, "refractive_index_at_589_nm": 1.75, "refractive_index_at_589_nm_by_polarisation": {"across c": 1.82, "along c": 1.6}, "birefringence_at_long_wavelengths": 0.198, "birefringence_at_589_nm": 0.214, "abbe_number": 39, "onset_of_direct_absorption_at_1_per_μm_eV": 3.91, "onset_above_band_gap_eV": 0.11, "onset_of_direct_absorption_at_10_per_μm_eV": 6.21, "direct_absorption_at_589_nm_per_μm": 0, "efficiency_of_an_ideal_solar_cell_0.5_μm_thick_by_direct_absorption_percent": 0.1}, "structure": {"cell": {"a": 4.872, "c": 16.019}, "sites": [["Ca", "3a", 0, 0, 0], ["V", "3b", 0, 0, 0.5], ["C", "6c", 0, 0, 0.2438], ["O", "18f", 0.0224, 0.2744, 0.2447]], "relaxed_in": "r²SCAN+U (U = 1 eV on V)", "starting_structure": "a calculated one from the Open Quantum Materials Database"}, "ground_state": {"method": "r²SCAN+U", "program": "dft", "energy_above_hull_meV_per_atom": 15, "magnetic_order": "ferromagnetic", "kind_of_order_is_decided_in_this_method": false}, "notes_on_the_results": {"notes": ["Every transition is moved up by 1.09 eV, which makes the least direct gap 3.85 eV, as in HSE06. The band gap in HSE06 is 3.80 eV, and without phonons nothing is absorbed between the two.", "The transition across r²SCAN+U's least direct gap, at the zone-boundary point k = (0, 0.5, 1), is forbidden or nearly so: its Kane energy 2|p|²/m is under 0.01 eV. No transition at that point up to 3.0 eV higher has a mean Kane energy of 1 eV.", "The polarisations' onsets lie close together: their spread, from where one reaches 1 per μm to where all do, is 0.03 eV.", "Up to 11 eV, the mean ε₂, smoothed by 0.1 eV, has 5 peaks, of which the lowest in energy and the most prominent are 0.66 at 4.7 eV, 0.54 at 6.3 eV, 4.8 at 8.8 eV and 3.1 at 10.3 eV.", "The remaining notes are on the crystal's structure and ground state.", "The magnetic order is undecided, since the lowest states are too close to rank with confidence.", "The gap depends on the order: in r²SCAN+U and on the same k-points, another state, with opposed spins and no net moment, has a gap that is 0.08 eV wider."]}, "run_times": {"this_property": ["HSE06 single point with band energies (10 atoms, 81 k-points, bands at 4 k-points, spin-polarised): 26 s on 16 vCPUs (AMD EPYC).", "r²SCAN+U single point with independent-particle optics (10 atoms, 8×8×8 k-mesh, 72 bands, k·p interpolation between the k-points, spin-polarised): 28 s on 16 vCPUs (AMD EPYC).", "r²SCAN+U single point with independent-particle optics (10 atoms, 8×8×8 k-mesh, 1 k-point for the optics, 26 empty bands, spin-polarised): 19 s on 16 vCPUs (AMD EPYC).", "Together these used 19 vCPU-minutes."]}}